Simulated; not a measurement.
{"material": "amorphous Dy₀.₈Si₀.₂O₁.₆ on InP", "family": "amorphous insulators on silicon, germanium and other cubic channels", "design": {"channel": "InP", "host": "Dy", "guest": "Si", "share": 0.2, "nitrogen": 0}, "what": "one periodic stack of amorphous Dy₀.₈Si₀.₂O₁.₆ and InP(001), with two interfaces", "formula": "Dy44In48O100P40Si11", "method": "A stack is periodic, with two abrupt interfaces on InP(001), and has no native oxide, interlayer, hydrogen or fixed charge. Both of the channel's faces end in In. The insulator has just enough extra anions to take the electrons of the faces' cut bonds. The insulator was melted and quenched between the faces by the learned potential PET-MAD, with every mass set to 25 u, under restraints that keep the channel whole, its back bonds free of anions, the anions apart and the film unpolarised. Then r²SCAN relaxed it for up to about eight steps at one k-point, with the channel's inner planes held, and lined up the two sides by the potentials at their atoms. The insulator's edges are medians over 6 cells of the glass alone, which PET-MAD quenched and r²SCAN relaxed. They are from PBE0 with 1/ε∞ of exact exchange, in one snapshot of PET-MAD's zero-point and 300 K vibrations. The channel's edges are HSE06's at r²SCAN's lattice, with the valence edge raised as spin–orbit coupling raises r²SCAN's. The code is our DFT code, but for the channel's lattice and spin–orbit shift and the glass's ε∞, which are VASP's.", "check_against_measurements": {"summary": "This method failed its check, against internal photoemission from one group on 12 channels and photoemission from seven groups on silicon. Between channels, a change in the insulator's conduction edge over the channel's valence edge was 0.68 eV off (root mean square), where 0.5 was allowed and predicting no change gives 0.70. A change of insulator was 0.69 eV off for electrons, against 0.64, and 0.87 for holes, against 0.92. Without silica, both were about twice as far off as predicting no change. Against internal photoemission, the conduction edges of insulators other than silica lay 0.5 eV too low on silicon, on average, and 0.5 eV too high on germanium. Barriers for holes were 0.7 eV too high on average, and Al₂O₃'s and HfO₂'s on silicon 0.9 to 2.3 eV too high. Nine of the alloy channels weren't compared, SiGe among them. The channel's gap, which the barrier for electrons subtracts, is unchecked, as are the density, the permittivity and the bonds.", "properties": {}}, "known_limit": "Where our DFT code holds a lanthanide's 4f shell in the core, it uses pslibrary's PAW files with an added f projector. That projector was set by agreement with VASP, so a repeat in VASP isn't wholly independent.", "caveats": ["The potential feels no long-range field, and it sets where the ions near the interface end up, and so the interface's dipole. Melting eight pairs again in r²SCAN moved their mean barriers by up to 0.7 eV, and the standard errors leave that out.", "A stack has a gap if r²SCAN gives it over 0.3 eV at its one k-point. The others are averaged in, and the mean is unsound if they are the majority.", "The learned potential treated Dy as Y. DFT has Dy with its 4f shell in the core, so the edges leave out any 4f levels.", "By our own rule, a cell is partly crystallised if its cations' strongest Bragg peak is over half a perfect crystal's. Glassy ones have 0.15 to 0.4 of it, and some lie between.", "The hybrid's gaps of these glasses can miss those of real films by about 2 eV either way. Silica's is 9.9 eV against a measured 8.9 (Afanas'ev and Stesmans, 2000)."], "this_stack": {"electron_barrier_ev": 2.707, "hole_barrier_ev": 2.084, "r2scan_gap_at_one_k_point_ev": 1.833}, "mean_of_all_stacks": {"electron_barrier_ev": 2.626, "hole_barrier_ev": 2.166, "percent_with_a_gap": 100.0}, "partly_crystallised": false, "strongest_bragg_peak_of_the_cations": 0.265, "mean_atom_of_the_channel_faces": {"bonds_to_insulator_anions": 2.312, "bonds_to_insulator_cations": 0.0, "bonds_along_the_face": 0.0, "share_with_under_four_bonds": 0.0}, "largest_force_left_ev_angstrom": 0.189, "quench_ps": 13.8, "structure_from_learned_potential": {"lattice_angstrom": [[11.81, 0.0, 0.0], [0.0, 11.81, 0.0], [0.0, 0.0, 32.862]], "sites_fractional": [["In", 0.0044, 0.9798, 0.4531], ["In", 0.2581, 0.2439, 0.4509], ["In", 0.0289, 0.5224, 0.4459], ["In", 0.247, 0.7334, 0.4525], ["In", 0.5428, 0.0459, 0.4538], ["In", 0.7555, 0.2638, 0.4451], ["In", 0.4674, 0.4652, 0.4471], ["In", 0.7685, 0.7712, 0.4565], ["P", 0.133, 0.3702, 0.4042], ["P", 0.385, 0.1242, 0.406], ["P", 0.1336, 0.8687, 0.4062], ["P", 0.3796, 0.6235, 0.4058], ["P", 0.6181, 0.3733, 0.4007], ["P", 0.8887, 0.125, 0.4082], ["P", 0.6306, 0.8833, 0.4109], ["P", 0.8766, 0.6316, 0.4079], ["In", 0.0032, 0.251, 0.3598], ["In", 0.2535, 0.0006, 0.3605], ["In", 0.0002, 0.751, 0.3598], ["In", 0.2523, 0.5005, 0.3593], ["In", 0.498, 0.2481, 0.3571], ["In", 0.7554, 0.0037, 0.3617], ["In", 0.5059, 0.7552, 0.3619], ["In", 0.7515, 0.5037, 0.3608], ["P", 0.125, 0.125, 0.3145], ["P", 0.375, 0.375, 0.3145], ["P", 0.125, 0.625, 0.3145], ["P", 0.375, 0.875, 0.3145], ["P", 0.625, 0.125, 0.3145], ["P", 0.875, 0.375, 0.3145], ["P", 0.625, 0.625, 0.3145], ["P", 0.875, 0.875, 0.3145], ["In", 0.0, 0.0, 0.2695], ["In", 0.25, 0.25, 0.2695], ["In", 0.0, 0.5, 0.2695], ["In", 0.25, 0.75, 0.2695], ["In", 0.5, 0.0, 0.2695], ["In", 0.75, 0.25, 0.2695], ["In", 0.5, 0.5, 0.2695], ["In", 0.75, 0.75, 0.2695], ["P", 0.125, 0.375, 0.2246], ["P", 0.375, 0.125, 0.2246], ["P", 0.125, 0.875, 0.2246], ["P", 0.375, 0.625, 0.2246], ["P", 0.625, 0.375, 0.2246], ["P", 0.875, 0.125, 0.2246], ["P", 0.625, 0.875, 0.2246], ["P", 0.875, 0.625, 0.2246], ["In", 0.0, 0.25, 0.1797], ["In", 0.25, 0.0, 0.1797], ["In", 0.0, 0.75, 0.1797], ["In", 0.25, 0.5, 0.1797], ["In", 0.5, 0.25, 0.1797], ["In", 0.75, 0.0, 0.1797], ["In", 0.5, 0.75, 0.1797], ["In", 0.75, 0.5, 0.1797], ["P", 0.125, 0.125, 0.1348], ["P", 0.375, 0.375, 0.1348], ["P", 0.125, 0.625, 0.1348], ["P", 0.375, 0.875, 0.1348], ["P", 0.625, 0.125, 0.1348], ["P", 0.875, 0.375, 0.1348], ["P", 0.625, 0.625, 0.1348], ["P", 0.875, 0.875, 0.1348], ["In", 0.0052, 0.9976, 0.0875], ["In", 0.254, 0.2442, 0.0904], ["In", 0.9998, 0.5004, 0.0901], ["In", 0.2434, 0.755, 0.0873], ["In", 0.5011, 0.9985, 0.0906], ["In", 0.7567, 0.2464, 0.0874], ["In", 0.4984, 0.499, 0.0898], ["In", 0.751, 0.7516, 0.0913], ["P", 0.1198, 0.3646, 0.044], ["P", 0.3726, 0.1136, 0.0457], ["P", 0.1425, 0.8941, 0.0394], ["P", 0.3654, 0.6171, 0.0436], ["P", 0.6257, 0.3748, 0.0457], ["P", 0.8827, 0.1198, 0.0386], ["P", 0.631, 0.8768, 0.0458], ["P", 0.8819, 0.6362, 0.044], ["In", 0.0412, 0.2116, 0.9941], ["In", 0.2988, 0.0087, 0.9779], ["In", 0.9946, 0.7852, 0.0014], ["In", 0.2715, 0.4592, 0.0009], ["In", 0.5057, 0.2306, 0.0035], ["In", 0.7491, 0.9922, 0.9943], ["In", 0.5026, 0.7485, 0.0052], ["In", 0.7266, 0.5312, 0.0076], ["Dy", 0.8673, 0.8355, 0.6481], ["O", 0.8882, 0.8773, 0.4823], ["Si", 0.6222, 0.229, 0.7658], ["O", 0.4942, 0.2893, 0.7593], ["O", 0.9004, 0.7955, 0.8496], ["Dy", 0.8093, 0.1383, 0.8372], ["O", 0.208, 0.2701, 0.7766], ["O", 0.4445, 0.0624, 0.507], ["Dy", 0.2243, 0.0948, 0.7912], ["Dy", 0.816, 0.398, 0.7935], ["O", 0.1974, 0.6939, 0.633], ["Dy", 0.1065, 0.0495, 0.8978], ["O", 0.0939, 0.1336, 0.6105], ["Dy", 0.7728, 0.5411, 0.8947], ["Dy", 0.0625, 0.334, 0.7392], ["O", 0.1484, 0.4901, 0.8464], ["O", 0.757, 0.1418, 0.6742], ["O", 0.7319, 0.9368, 0.705], ["Dy", 0.679, 0.3208, 0.6317], ["O", 0.6688, 0.249, 0.8123], ["O", 0.8925, 0.2399, 0.5153], ["O", 0.9229, 0.2416, 0.7791], ["O", 0.3657, 0.5633, 0.6372], ["O", 0.6959, 0.4981, 0.6633], ["O", 0.2062, 0.1583, 0.5015], ["Dy", 0.9565, 0.8685, 0.5472], ["Dy", 0.3224, 0.4182, 0.7687], ["O", 0.662, 0.6278, 0.724], ["O", 0.6468, 0.3751, 0.9089], ["Dy", 0.4057, 0.9181, 0.646], ["O", 0.4962, 0.1655, 0.8656], ["O", 0.4309, 0.7224, 0.8414], ["O", 0.849, 0.5913, 0.829], ["O", 0.3982, 0.4005, 0.8907], ["Si", 0.1943, 0.7262, 0.7697], ["O", 0.5981, 0.6185, 0.9767], ["O", 0.9727, 0.2948, 0.9425], ["O", 0.5536, 0.6462, 0.5605], ["Dy", 0.9618, 0.6505, 0.7402], ["O", 0.3928, 0.6378, 0.9243], ["Dy", 0.38, 0.7308, 0.5536], ["O", 0.2049, 0.7191, 0.8775], ["O", 0.3878, 0.0252, 0.814], ["O", 0.5869, 0.5651, 0.8786], ["O", 0.2757, 0.6216, 0.7797], ["O", 0.0887, 0.6677, 0.9663], ["O", 0.4706, 0.7915, 0.6078], ["Dy", 0.5264, 0.6362, 0.7881], ["Dy", 0.7829, 0.2735, 0.9329], ["Dy", 0.2048, 0.2915, 0.6191], ["O", 0.6762, 0.7544, 0.8213], ["Si", 0.8935, 0.3803, 0.5137], ["O", 0.342, 0.375, 0.483], ["Dy", 0.5501, 0.374, 0.847], ["O", 0.8424, 0.4491, 0.5513], ["Dy", 0.3247, 0.5672, 0.8622], ["O", 0.5497, 0.0353, 0.6646], ["Dy", 0.7507, 0.1272, 0.5441], ["Dy", 0.9921, 0.9234, 0.8067], ["Si", 0.7258, 0.6293, 0.6806], ["O", 0.7943, 0.2237, 0.5965], ["Dy", 0.2508, 0.7465, 0.9431], ["O", 0.5552, 0.4523, 0.4995], ["O", 0.716, 0.7109, 0.5106], ["O", 0.3577, 0.9985, 0.7238], ["O", 0.1806, 0.4165, 0.9461], ["Dy", 0.8228, 0.8931, 0.9056], ["O", 0.6271, 0.0156, 0.8264], ["O", 0.8637, 0.3261, 0.8606], ["O", 0.9053, 0.0369, 0.564], ["O", 0.2747, 0.8416, 0.7733], ["O", 0.838, 0.0118, 0.7858], ["Dy", 0.5074, 0.4906, 0.9363], ["O", 0.1654, 0.1282, 0.961], ["O", 0.6567, 0.1614, 0.9757], ["Dy", 0.3124, 0.8694, 0.8517], ["O", 0.2167, 0.9138, 0.6491], ["Dy", 0.5736, 0.0734, 0.9218], ["O", 0.8176, 0.4683, 0.9584], ["O", 0.1572, 0.9758, 0.8376], ["O", 0.9451, 0.4779, 0.754], ["O", 0.0862, 0.9744, 0.5113], ["O", 0.1697, 0.2124, 0.8777], ["O", 0.8048, 0.4104, 0.476], ["O", 0.407, 0.3658, 0.9762], ["Dy", 0.884, 0.1101, 0.7297], ["O", 0.3248, 0.3543, 0.5733], ["O", 0.1589, 0.6013, 0.4789], ["O", 0.8588, 0.6694, 0.6848], ["O", 0.1645, 0.4722, 0.6295], ["O", 0.738, 0.9635, 0.6267], ["O", 0.0808, 0.7412, 0.7975], ["O", 0.8313, 0.7887, 0.5844], ["Si", 0.1662, 0.8236, 0.6167], ["Dy", 0.1972, 0.4387, 0.5282], ["Dy", 0.2712, 0.9841, 0.5251], ["O", 0.0829, 0.0336, 0.754], ["Si", 0.2429, 0.5711, 0.6138], ["O", 0.7497, 0.72, 0.9035], ["O", 0.4279, 0.4861, 0.8163], ["O", 0.5393, 0.3123, 0.6738], ["Dy", 0.14, 0.0576, 0.6849], ["O", 0.6166, 0.9719, 0.5474], ["O", 0.438, 0.5318, 0.7309], ["Si", 0.6883, 0.021, 0.6686], ["O", 0.6746, 0.7078, 0.6438], ["O", 0.664, 0.9215, 0.9411], ["Dy", 0.0509, 0.1612, 0.5425], ["O", 0.1995, 0.4552, 0.7215], ["O", 0.2836, 0.1793, 0.6718], ["O", 0.0187, 0.4234, 0.4982], ["O", 0.4137, 0.1342, 0.9515], ["O", 0.6649, 0.1497, 0.4806], ["Dy", 0.0474, 0.6408, 0.8565], ["O", 0.0124, 0.2096, 0.6919], ["O", 0.5006, 0.837, 0.7628], ["O", 0.3734, 0.787, 0.7002], ["O", 0.9709, 0.525, 0.9006], ["O", 0.1381, 0.7085, 0.7247], ["O", 0.4015, 0.0112, 0.58], ["Dy", 0.5682, 0.747, 0.8876], ["O", 0.2311, 0.8425, 0.5733], ["Dy", 0.4524, 0.1679, 0.7008], ["O", 0.8521, 0.7683, 0.7745], ["O", 0.0325, 0.8353, 0.6104], ["O", 0.3346, 0.8231, 0.4976], ["O", 0.6434, 0.4797, 0.7926], ["Dy", 0.9143, 0.1171, 0.6293], ["O", 0.958, 0.9855, 0.6758], ["Dy", 0.657, 0.8077, 0.577], ["O", 0.234, 0.9249, 0.9198], ["Dy", 0.5418, 0.5801, 0.6211], ["Dy", 0.0087, 0.4945, 0.9623], ["Dy", 0.6716, 0.921, 0.7693], ["O", 0.7165, 0.3031, 0.7403], ["O", 0.5615, 0.1768, 0.5649], ["O", 0.7497, 0.1163, 0.8999], ["Dy", 0.0468, 0.3561, 0.8768], ["O", 0.1032, 0.3219, 0.5633], ["O", 0.2622, 0.5888, 0.5651], ["Si", 0.383, 0.869, 0.74], ["Si", 0.8116, 0.7233, 0.8197], ["Dy", 0.4766, 0.3341, 0.5428], ["O", 0.3837, 0.8487, 0.9762], ["Si", 0.5066, 0.0545, 0.5524], ["Dy", 0.289, 0.6069, 0.6993], ["O", 0.4789, 0.9422, 0.8784], ["O", 0.6072, 0.1031, 0.7481], ["Si", 0.4994, 0.0433, 0.842], ["O", 0.9002, 0.899, 0.9655], ["Dy", 0.5958, 0.4412, 0.7222], ["Dy", 0.6908, 0.5358, 0.5295], ["O", 0.9419, 0.0168, 0.867], ["O", 0.5935, 0.4266, 0.5856], ["Dy", 0.3031, 0.2712, 0.9227]]}, "structure_after_r2scan": {"lattice_angstrom": [[11.81, 0.0, 0.0], [0.0, 11.81, 0.0], [0.0, 0.0, 32.862]], "sites_fractional": [["In", 0.9922, 0.9748, 0.4541], ["In", 0.2525, 0.2402, 0.4528], ["In", 0.0234, 0.5191, 0.4455], ["In", 0.2394, 0.729, 0.4519], ["In", 0.5323, 0.0422, 0.4532], ["In", 0.7472, 0.2637, 0.4461], ["In", 0.4603, 0.4592, 0.4481], ["In", 0.7588, 0.7663, 0.4567], ["P", 0.1302, 0.3687, 0.4046], ["P", 0.3785, 0.124, 0.4056], ["P", 0.1271, 0.8688, 0.4069], ["P", 0.3775, 0.6216, 0.4065], ["P", 0.6126, 0.373, 0.4008], ["P", 0.8835, 0.1251, 0.4095], ["P", 0.6259, 0.8823, 0.4104], ["P", 0.8716, 0.6298, 0.408], ["In", 0.0006, 0.2486, 0.3602], ["In", 0.2499, 0.998, 0.3607], ["In", 0.9974, 0.7488, 0.3602], ["In", 0.2508, 0.4987, 0.3597], ["In", 0.4955, 0.246, 0.3571], ["In", 0.7533, 0.0025, 0.3621], ["In", 0.5038, 0.7531, 0.362], ["In", 0.749, 0.5011, 0.3608], ["P", 0.125, 0.125, 0.3145], ["P", 0.375, 0.375, 0.3145], ["P", 0.125, 0.625, 0.3145], ["P", 0.375, 0.875, 0.3145], ["P", 0.625, 0.125, 0.3145], ["P", 0.875, 0.375, 0.3145], ["P", 0.625, 0.625, 0.3145], ["P", 0.875, 0.875, 0.3145], ["In", 0.0, 0.0, 0.2695], ["In", 0.25, 0.25, 0.2695], ["In", 0.0, 0.5, 0.2695], ["In", 0.25, 0.75, 0.2695], ["In", 0.5, 0.0, 0.2695], ["In", 0.75, 0.25, 0.2695], ["In", 0.5, 0.5, 0.2695], ["In", 0.75, 0.75, 0.2695], ["P", 0.125, 0.375, 0.2246], ["P", 0.375, 0.125, 0.2246], ["P", 0.125, 0.875, 0.2246], ["P", 0.375, 0.625, 0.2246], ["P", 0.625, 0.375, 0.2246], ["P", 0.875, 0.125, 0.2246], ["P", 0.625, 0.875, 0.2246], ["P", 0.875, 0.625, 0.2246], ["In", 0.0, 0.25, 0.1797], ["In", 0.25, 0.0, 0.1797], ["In", 0.0, 0.75, 0.1797], ["In", 0.25, 0.5, 0.1797], ["In", 0.5, 0.25, 0.1797], ["In", 0.75, 0.0, 0.1797], ["In", 0.5, 0.75, 0.1797], ["In", 0.75, 0.5, 0.1797], ["P", 0.125, 0.125, 0.1348], ["P", 0.375, 0.375, 0.1348], ["P", 0.125, 0.625, 0.1348], ["P", 0.375, 0.875, 0.1348], ["P", 0.625, 0.125, 0.1348], ["P", 0.875, 0.375, 0.1348], ["P", 0.625, 0.625, 0.1348], ["P", 0.875, 0.875, 0.1348], ["In", 0.0023, 0.0005, 0.0867], ["In", 0.2491, 0.2504, 0.0883], ["In", 0.0015, 0.4992, 0.089], ["In", 0.2403, 0.7579, 0.0877], ["In", 0.4985, 0.0008, 0.0901], ["In", 0.7555, 0.2476, 0.087], ["In", 0.4955, 0.5009, 0.0897], ["In", 0.7468, 0.7553, 0.0909], ["P", 0.125, 0.3781, 0.0395], ["P", 0.3669, 0.1132, 0.0451], ["P", 0.1392, 0.8958, 0.0386], ["P", 0.3618, 0.6213, 0.0459], ["P", 0.6217, 0.3744, 0.0457], ["P", 0.8788, 0.1223, 0.0375], ["P", 0.6275, 0.8807, 0.0441], ["P", 0.8771, 0.6372, 0.0446], ["In", 0.0361, 0.2206, 0.9935], ["In", 0.2947, 0.0138, 0.9761], ["In", 0.9831, 0.7897, 0.0026], ["In", 0.2697, 0.4905, 0.9905], ["In", 0.4989, 0.2333, 0.003], ["In", 0.7428, 0.9979, 0.9919], ["In", 0.4933, 0.751, 0.0059], ["In", 0.7212, 0.5329, 0.0084], ["Dy", 0.8363, 0.8309, 0.6484], ["O", 0.8806, 0.8674, 0.4831], ["Si", 0.6235, 0.2244, 0.7638], ["O", 0.4912, 0.2625, 0.757], ["O", 0.8982, 0.793, 0.8467], ["Dy", 0.806, 0.1349, 0.8328], ["O", 0.1886, 0.2698, 0.7718], ["O", 0.4244, 0.0581, 0.5041], ["Dy", 0.2265, 0.088, 0.7811], ["Dy", 0.7925, 0.3991, 0.7952], ["O", 0.1772, 0.6937, 0.6337], ["Dy", 0.1028, 0.0609, 0.8943], ["O", 0.071, 0.1334, 0.6105], ["Dy", 0.7567, 0.5544, 0.8942], ["Dy", 0.0292, 0.3229, 0.7393], ["O", 0.1496, 0.4971, 0.8411], ["O", 0.729, 0.1384, 0.6711], ["O", 0.7089, 0.9295, 0.7015], ["Dy", 0.6658, 0.3258, 0.635], ["O", 0.6635, 0.2496, 0.8111], ["O", 0.8752, 0.2421, 0.5156], ["O", 0.8974, 0.233, 0.7778], ["O", 0.3532, 0.5745, 0.6387], ["O", 0.6728, 0.4989, 0.6661], ["O", 0.1903, 0.1598, 0.503], ["Dy", 0.9394, 0.8683, 0.5491], ["Dy", 0.2565, 0.4447, 0.7805], ["O", 0.6235, 0.6281, 0.7248], ["O", 0.6414, 0.3864, 0.9002], ["Dy", 0.3867, 0.9157, 0.6445], ["O", 0.4968, 0.1659, 0.8624], ["O", 0.4171, 0.7271, 0.8436], ["O", 0.8337, 0.5853, 0.8303], ["O", 0.3954, 0.3989, 0.8929], ["Si", 0.1874, 0.7468, 0.7677], ["O", 0.5892, 0.6176, 0.9798], ["O", 0.9623, 0.3023, 0.9423], ["O", 0.534, 0.6426, 0.5597], ["Dy", 0.9648, 0.6292, 0.7355], ["O", 0.345, 0.6024, 0.9414], ["Dy", 0.3582, 0.7258, 0.5542], ["O", 0.1993, 0.7197, 0.8812], ["O", 0.3833, 0.0243, 0.8132], ["O", 0.5598, 0.5946, 0.8875], ["O", 0.2795, 0.6476, 0.7737], ["O", 0.0753, 0.671, 0.9671], ["O", 0.4548, 0.7921, 0.6061], ["Dy", 0.493, 0.6331, 0.7872], ["Dy", 0.7796, 0.2805, 0.9251], ["Dy", 0.1834, 0.2925, 0.6192], ["O", 0.675, 0.7545, 0.8186], ["Si", 0.8802, 0.3829, 0.514], ["O", 0.3337, 0.3726, 0.485], ["Dy", 0.5275, 0.3626, 0.8437], ["O", 0.8325, 0.4544, 0.5515], ["Dy", 0.3253, 0.5716, 0.871], ["O", 0.5228, 0.0363, 0.6662], ["Dy", 0.7307, 0.1284, 0.5434], ["Dy", 0.993, 0.9254, 0.8045], ["Si", 0.7011, 0.6288, 0.6839], ["O", 0.7703, 0.2274, 0.5954], ["Dy", 0.233, 0.7541, 0.9461], ["O", 0.5478, 0.4426, 0.5004], ["O", 0.6958, 0.7104, 0.5101], ["O", 0.3515, 0.0116, 0.7279], ["O", 0.1642, 0.4218, 0.9407], ["Dy", 0.8223, 0.9036, 0.9037], ["O", 0.6202, 0.0011, 0.8272], ["O", 0.8636, 0.3173, 0.8607], ["O", 0.8843, 0.0376, 0.5638], ["O", 0.2642, 0.8623, 0.7735], ["O", 0.8336, 0.9968, 0.7845], ["Dy", 0.5082, 0.4877, 0.9384], ["O", 0.1599, 0.1348, 0.9602], ["O", 0.6513, 0.1715, 0.9724], ["Dy", 0.3006, 0.8773, 0.8527], ["O", 0.1983, 0.9157, 0.648], ["Dy", 0.5695, 0.0806, 0.9199], ["O", 0.803, 0.476, 0.9558], ["O", 0.1553, 0.9917, 0.8342], ["O", 0.9136, 0.4663, 0.7536], ["O", 0.0682, 0.9768, 0.5128], ["O", 0.1638, 0.226, 0.879], ["O", 0.791, 0.4132, 0.4766], ["O", 0.3969, 0.3685, 0.9772], ["Dy", 0.8484, 0.1024, 0.7273], ["O", 0.3062, 0.3527, 0.5745], ["O", 0.1537, 0.596, 0.4789], ["O", 0.8352, 0.6642, 0.6882], ["O", 0.1599, 0.4722, 0.6381], ["O", 0.7045, 0.9583, 0.6241], ["O", 0.0851, 0.749, 0.8002], ["O", 0.8089, 0.7885, 0.584], ["Si", 0.1449, 0.8226, 0.617], ["Dy", 0.1844, 0.4345, 0.5278], ["Dy", 0.2531, 0.9801, 0.5249], ["O", 0.0739, 0.0301, 0.7496], ["Si", 0.2284, 0.5713, 0.6164], ["O", 0.7468, 0.7333, 0.9011], ["O", 0.4024, 0.4892, 0.8188], ["O", 0.5159, 0.3157, 0.6715], ["Dy", 0.1084, 0.0572, 0.6812], ["O", 0.5983, 0.9706, 0.5429], ["O", 0.3958, 0.5077, 0.7343], ["Si", 0.661, 0.0168, 0.6664], ["O", 0.657, 0.7084, 0.6458], ["O", 0.659, 0.9276, 0.9376], ["Dy", 0.0328, 0.1618, 0.5427], ["O", 0.1362, 0.4915, 0.732], ["O", 0.2549, 0.1811, 0.6715], ["O", 0.0066, 0.4209, 0.4976], ["O", 0.4089, 0.1386, 0.9503], ["O", 0.6535, 0.1474, 0.4794], ["Dy", 0.0442, 0.6474, 0.8566], ["O", 0.9793, 0.2078, 0.6895], ["O", 0.4895, 0.8398, 0.7636], ["O", 0.3591, 0.798, 0.7006], ["O", 0.9624, 0.5315, 0.8994], ["O", 0.1274, 0.7296, 0.7238], ["O", 0.384, 0.0065, 0.5777], ["Dy", 0.576, 0.7756, 0.8796], ["O", 0.2086, 0.8393, 0.5731], ["Dy", 0.4234, 0.1765, 0.6979], ["O", 0.8554, 0.7476, 0.7717], ["O", 0.0104, 0.8329, 0.6123], ["O", 0.3185, 0.8196, 0.4985], ["O", 0.6146, 0.4773, 0.7942], ["Dy", 0.889, 0.1189, 0.6279], ["O", 0.927, 0.9862, 0.6737], ["Dy", 0.6358, 0.8088, 0.5734], ["O", 0.2245, 0.9322, 0.9176], ["Dy", 0.5276, 0.5836, 0.6215], ["Dy", 0.9948, 0.4987, 0.9617], ["Dy", 0.6678, 0.9088, 0.7685], ["O", 0.7021, 0.3135, 0.738], ["O", 0.5406, 0.173, 0.5624], ["O", 0.7484, 0.1154, 0.8973], ["Dy", 0.0424, 0.3642, 0.8782], ["O", 0.0831, 0.3248, 0.5642], ["O", 0.2411, 0.5825, 0.5672], ["Si", 0.3753, 0.8789, 0.7404], ["Si", 0.8103, 0.7178, 0.8172], ["Dy", 0.4627, 0.3354, 0.5457], ["O", 0.3771, 0.8503, 0.9739], ["Si", 0.4872, 0.0511, 0.5492], ["Dy", 0.2656, 0.6061, 0.7016], ["O", 0.4667, 0.9479, 0.8791], ["O", 0.6478, 0.0971, 0.75], ["Si", 0.4936, 0.0409, 0.8408], ["O", 0.8936, 0.9026, 0.9644], ["Dy", 0.563, 0.437, 0.7236], ["Dy", 0.6765, 0.5349, 0.5306], ["O", 0.941, 0.0181, 0.8642], ["O", 0.5807, 0.428, 0.587], ["Dy", 0.2914, 0.277, 0.9257]]}, "definitions": "The barrier for holes is the channel's valence edge less the insulator's, and that for electrons is the insulator's conduction edge less the channel's. By our own rule, the glass's valence edge passes over one filled level for every 20 anions, which in oxides usually puts it 0.2 to 0.7 eV under the highest, and with nitrogen can put it further. Its conduction edge passes over up to as many empty levels that are spread over fewer than ten atoms.", "run_times": ["r²SCAN and HSE06 on the channel's crystal in our DFT code (8 atoms): 28 s on 16 vCPUs (AMD EPYC).", "melt, quench and vibrations of the glass with PET-MAD, 6 runs (104 atoms): 2,718 to 3,386 s each on 4 vCPUs (AMD EPYC).", "r²SCAN relaxation of the glass in our DFT code, 6 runs (104 atoms): 102 to 587 s each on 16 vCPUs (AMD EPYC, Intel Xeon).", "levels of the glass in our DFT code, once with HSE06 and twice with dielectric-dependent PBE0, 6 runs (104 atoms): 257 to 673 s each on 16 vCPUs (AMD EPYC, Intel Xeon).", "melt and quench of the insulator on the channel with PET-MAD, 10 runs (243 atoms): 909 to 1,371 s each on 16 vCPUs (AMD EPYC, Intel Xeon).", "r²SCAN relaxation of the stack in our DFT code, 10 runs (243 atoms): 251 to 944 s each on 16 vCPUs (AMD EPYC, Intel Xeon)."]}